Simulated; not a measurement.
{"material": "PtGe₂ on InAlP₂(110)", "family": "semiconductors under one contact", "design": {"semiconductor": "InAlP2", "face": "(110)", "contact": "PtGe2"}, "name": "PtGe₂ on InAlP₂(110)", "semiconductor": "InAlP2", "semiconductor_face": "(110)", "contact": "PtGe2", "contact_structure": "CaCl₂ type", "contact_space_group": "Pnnm", "spin": "none, so any magnetic order is left out", "terminating_element": null, "segregated_element": null, "method": "Periodic cells of alternating semiconductor and contact, each with two interfaces and its own orientation of the contact, which takes the strain. The learned potential PET-MAD chose each cell's endings and arrangement. Our DFT code then relaxed all but the semiconductor's middle in r²SCAN (PAW, 480 eV). A barrier joins r²SCAN's Fermi level to the bulk's HSE06 band edges through the electrostatic potential in that middle, with spin–orbit coupling in the valence edge. It and the interface energy are means of the cell's two interfaces. The interface energy is against the bulk semiconductor and the strained contact, whose strain energy is the learned potential's, at the chemical potentials given, which are in the middle of any range that is left free, and against the pure element for any added atoms. That with no reservoir has each cell at the potentials that favour it least, of those that the two crystals allow with the difference between the two mixed elements held as given. A relaxation has settled once its forces are under 0.12 eV/Å and the next step promises under 0.03 eV, or once they are under 0.35 eV/Å and two steps have gained under 0.03 eV.", "check_against_measurements": {"summary": "The calculated electron barriers were compared with 84 published values, for cleanly laid metals and a few silicides on 16 semiconductors, and their difference between two semiconductors under one contact was 0.42 eV off (root mean square), or 0.38 eV without two partly finished cases. Diamond, SiC, GaN and ZnO were then set aside, as their barriers had been 0.6 to 1.2 eV off in separate checks of changing the contact, and on the other eleven it was 0.30 eV off, against 0.58 eV for predicting none, with barriers that were 0.16 eV too low on average, and nearly 0.4 eV on ZnS, ZnTe and CdTe. The difference between two contacts on one III–V crystal was worse than predicting none, and so was that between two nitrides or other such compounds on Si or Ge. On Ge, counting a later comparison, six of the seven contacts that were calculated under 0.35 eV measure 0.49 to 0.60. The ordered alloys, InAs, GaSb, AlSb, AlP, BP, BAs, BeTe, CdSe, the polar faces of CdS, compound contacts on any of these but Si and Ge, hole barriers, interface energies and the effect of changing the face are unchecked.", "properties": {"electron barrier": {"bar": "missed, with an error in a change of 0.42 eV, against a bar of 0.40 and 1.50 for predicting no change, once two partly finished cases are counted", "least_change_taken_as_resolved": "0.45 eV"}}, "failed": {"a barrier's change between two contacts on one III–V crystal": "an error in a change of 0.22 eV, against a bar of 0.40 and 0.17 for predicting no change", "a barrier's change between two nitrides or other such compounds on Si or Ge": "an error in a change of 0.36 eV, against a bar of 0.40 and 0.26 for predicting no change"}}, "notes": ["every interface is clean and at 0 K; the search lets the outer 3 to 4 Å of each crystal mix, which for a reactive metal can take up most or all of the contact, as that may be only 11 Å thick", "the search is short and can miss the lowest arrangement, and the barriers have no image lowering or band bending", "the k-mesh is shifted to leave out the zone's centre, so states at a band's very edge aren't sampled; a negative barrier means that the Fermi level lies in the band, and its size is rough", "VASP supplied the band edges' small steps from the k-mesh to the true extrema, and the spin–orbit shift", "the two mixed elements' chemical potentials differ as the energies of formation of InP and AlP do, or as nearly as the contact allows", "InAlP₂ is an ordered crystal, which stands for the alloy with equal parts"], "caution": "Some of these results are doubtful; see the notes after them.", "electron_barrier_eV": 1.41, "hole_barrier_eV": 0.82, "hse06_band_gap_eV": 2.23, "interface_energy_J_per_m2": 0.54, "interface_energy_with_no_reservoir_J_per_m2": 0.68, "values_are": "means over the cells", "cells_without_a_result": 0, "barrier_standard_error_eV": 0.1, "barrier_standard_error_is": "from the 0.14 eV by which such a contact's cells usually scatter", "chemical_potentials_against_the_elements_eV": {"In": -0.36, "Al": -1.1, "P": -0.36, "Pt": -0.49, "Ge": -0.24}, "cells": [{"contact_face": "(010)", "contact_strains_percent": [1.4, -1.2], "area_angstrom2": 68.5, "formula": "Al18Ge31In21P40Pt17", "electron_barrier_eV": 1.5, "hole_barrier_eV": 0.73, "interface_energy_J_per_m2": 0.56, "rough_electron_barriers_at_the_semiconductors_upper_and_lower_faces_from_the_field_in_its_middle_eV": [1.57, 1.43], "k_mesh": [6, 2, 1], "largest_force_eV_per_angstrom": 0.044, "relaxation_settled": true, "thickest_mixed_layer_angstrom": 0.5, "contact_atoms": 48, "contact_atoms_over_3.6_angstrom_from_the_semiconductors": 27, "structure_from_the_learned_potential": {"lattice_angstrom": [[0.0, 5.692, 0.0], [-12.035, 0.0, 0.0], [3.501, -2.772, 38.902]], "species": ["Ge", "Ge", "Ge", "Ge", "Ge", "Ge", "Ge", "Ge", "Pt", "Pt", "Pt", "Pt", "Ge", "Ge", "Ge", "Ge", "In", "In", "In", "P", "P", "P", "Pt", "P", "P", "P", "Al", "Al", "Al", "In", "In", "In", "P", "P", "P", "Al", "P", "Al", "P", "Al", "P", "In", "In", "In", "P", "P", "P", "Al", "P", "Al", "P", "Al", "P", "In", "In", "In", "P", "P", "P", "Al", "P", "Al", "P", "Al", "P", "In", "In", "In", "P", "P", "P", "Al", "P", "Al", "P", "Al", "P", "P", "P", "P", "In", "In", "In", "Al", "Al", "Al", "P", "P", "P", "P", "P", "P", "In", "In", "In", "Ge", "Ge", "P", "Ge", "Pt", "Pt", "Pt", "Pt", "Ge", "Ge", "Ge", "Ge", "Ge", "Ge", "Ge", "Ge", "Pt", "Pt", "Pt", "Pt", "Ge", "Ge", "Ge", "Ge", "Ge", "Ge", "Ge", "Ge", "Pt", "Pt", "Pt", "Pt"], "cartesian_positions_angstrom": [[-0.486, 0.546, -17.274], [-3.52, 0.568, -17.319], [-9.502, 0.523, -17.006], [-6.486, 0.544, -17.049], [-2.001, 3.292, -15.88], [-11.052, 3.365, -15.58], [-4.973, 3.373, -15.636], [-8.001, 3.33, -15.481], [-0.57, 1.457, -14.949], [-3.439, 1.456, -14.978], [-6.389, 1.491, -14.706], [-9.609, 1.489, -14.679], [-2.001, 5.181, -14.31], [-11.133, 5.35, -14.025], [-4.889, 5.332, -14.051], [-8.0, 5.367, -13.978], [-1.998, 2.012, -12.614], [-9.912, 2.552, -12.248], [-6.116, 2.542, -12.263], [-11.712, 4.392, -11.938], [-4.318, 4.386, -11.959], [-8.007, 4.307, -11.882], [-1.997, 4.535, -11.96], [-2.004, 1.197, -10.129], [-9.99, 1.297, -10.021], [-6.043, 1.296, -10.03], [-8.017, 5.666, -9.966], [-4.081, 5.666, -9.992], [-11.958, 5.672, -9.978], [-2.005, 2.82, -8.092], [-10.014, 2.848, -8.034], [-6.026, 2.844, -8.038], [-4.009, 4.37, -8.001], [-12.034, 4.369, -7.996], [-8.018, 4.39, -7.975], [-8.024, 0.0, -6.018], [-10.03, 1.294, -6.018], [-4.012, 0.0, -6.018], [-6.018, 1.294, -6.018], [-12.035, 0.0, -6.018], [-2.006, 1.294, -6.018], [-10.03, 2.846, -4.012], [-6.018, 2.846, -4.012], [-2.006, 2.846, -4.012], [-8.024, 4.398, -4.012], [-4.012, 4.398, -4.012], [-12.035, 4.398, -4.012], [-8.024, 0.0, -2.006], [-10.03, 1.294, -2.006], [-4.012, 0.0, -2.006], [-6.018, 1.294, -2.006], [-12.035, 0.0, -2.006], [-2.006, 1.294, -2.006], [-10.03, 2.846, 0.0], [-6.018, 2.846, 0.0], [-2.006, 2.846, 0.0], [-8.024, 4.398, 0.0], [-4.012, 4.398, 0.0], [-12.035, 4.398, 0.0], [-8.024, 0.0, 2.006], [-10.03, 1.294, 2.006], [-4.012, 0.0, 2.006], [-6.018, 1.294, 2.006], [-12.035, 0.0, 2.006], [-2.006, 1.294, 2.006], [-10.03, 2.846, 4.012], [-6.018, 2.846, 4.012], [-2.006, 2.846, 4.012], [-8.024, 4.398, 4.012], [-4.012, 4.398, 4.012], [-12.035, 4.398, 4.012], [-8.024, 0.0, 6.018], [-10.03, 1.294, 6.018], [-4.012, 0.0, 6.018], [-6.018, 1.294, 6.018], [-12.035, 0.0, 6.018], [-2.006, 1.294, 6.018], [-12.043, 4.357, 7.96], [-7.999, 4.391, 8.008], [-4.041, 4.395, 8.018], [-10.014, 2.848, 8.042], [-2.036, 2.842, 8.048], [-6.019, 2.792, 8.108], [-12.043, 5.66, 9.927], [-8.026, 5.696, 10.004], [-4.021, 5.68, 10.032], [-10.047, 1.255, 10.007], [-2.004, 1.25, 10.017], [-6.021, 1.303, 10.199], [-12.049, 4.366, 11.87], [-8.157, 4.267, 11.873], [-3.899, 4.246, 11.912], [-10.143, 2.652, 12.14], [-1.91, 2.633, 12.161], [-6.052, 2.786, 12.4], [-8.731, 5.361, 13.881], [-3.276, 5.339, 13.918], [-5.986, 5.434, 14.132], [-12.025, 5.5, 13.961], [-1.783, 1.507, 14.58], [-10.231, 1.513, 14.55], [-7.333, 1.58, 14.812], [-4.648, 1.576, 14.864], [-12.022, 3.271, 15.31], [-8.925, 3.441, 15.468], [-5.993, 3.568, 15.654], [-3.066, 3.439, 15.531], [-1.513, 0.59, 16.92], [-10.512, 0.566, 16.874], [-7.513, 0.648, 17.142], [-4.475, 0.662, 17.201], [-9.008, 4.418, 17.77], [-12.042, 4.375, 17.658], [-2.992, 4.414, 17.844], [-5.987, 4.461, 17.959], [-7.5, 2.588, 18.72], [-10.526, 2.511, 18.484], [-1.498, 2.499, 18.575], [-4.491, 2.588, 18.794], [-9.006, 5.424, 20.062], [-12.055, 5.41, 19.965], [-2.996, 5.353, 20.186], [-5.992, 5.37, 20.278], [-7.494, 1.577, 21.009], [-10.551, 1.584, 20.805], [-1.516, 1.57, 20.932], [-4.482, 1.566, 21.089]]}, "structure_relaxed_in_r2scan": {"lattice_angstrom": [[0.0, 5.692, 0.0], [-12.035, 0.0, 0.0], [3.499, -2.749, 38.926]], "species": ["Ge", "Ge", "Ge", "Ge", "Ge", "Ge", "Ge", "Ge", "Pt", "Pt", "Pt", "Pt", "Ge", "Ge", "Ge", "Ge", "In", "In", "In", "P", "P", "P", "Pt", "P", "P", "P", "Al", "Al", "Al", "In", "In", "In", "P", "P", "P", "Al", "P", "Al", "P", "Al", "P", "In", "In", "In", "P", "P", "P", "Al", "P", "Al", "P", "Al", "P", "In", "In", "In", "P", "P", "P", "Al", "P", "Al", "P", "Al", "P", "In", "In", "In", "P", "P", "P", "Al", "P", "Al", "P", "Al", "P", "P", "P", "P", "In", "In", "In", "Al", "Al", "Al", "P", "P", "P", "P", "P", "P", "In", "In", "In", "Ge", "Ge", "P", "Ge", "Pt", "Pt", "Pt", "Pt", "Ge", "Ge", "Ge", "Ge", "Ge", "Ge", "Ge", "Ge", "Pt", "Pt", "Pt", "Pt", "Ge", "Ge", "Ge", "Ge", "Ge", "Ge", "Ge", "Ge", "Pt", "Pt", "Pt", "Pt"], "cartesian_positions_angstrom": [[-0.496, 0.491, -17.329], [-3.525, 0.52, -17.351], [-9.492, 0.488, -17.071], [-6.504, 0.521, -17.092], [-2.009, 3.247, -15.892], [-11.034, 3.352, -15.595], [-4.997, 3.356, -15.629], [-8.001, 3.324, -15.521], [-0.558, 1.42, -14.983], [-3.457, 1.419, -14.991], [-6.422, 1.456, -14.72], [-9.586, 1.458, -14.712], [-2.005, 5.157, -14.412], [-11.123, 5.317, -14.058], [-4.91, 5.298, -14.067], [-8.006, 5.314, -13.985], [-2.017, 1.972, -12.581], [-9.922, 2.544, -12.254], [-6.118, 2.536, -12.262], [-11.708, 4.416, -11.956], [-4.329, 4.406, -11.96], [-8.018, 4.286, -11.878], [-2.001, 4.531, -12.091], [-2.003, 1.183, -10.097], [-9.98, 1.313, -10.018], [-6.059, 1.311, -10.02], [-8.02, 5.669, -9.964], [-4.11, 5.679, -9.977], [-11.93, 5.682, -9.973], [-2.004, 2.821, -8.084], [-10.013, 2.854, -8.02], [-6.029, 2.852, -8.022], [-4.01, 4.373, -8.004], [-12.034, 4.374, -8.003], [-8.021, 4.391, -7.979], [-8.024, 0.0, -6.018], [-10.03, 1.294, -6.018], [-4.012, 0.0, -6.018], [-6.018, 1.294, -6.018], [-12.035, 0.0, -6.018], [-2.006, 1.294, -6.018], [-10.03, 2.846, -4.012], [-6.018, 2.846, -4.012], [-2.006, 2.846, -4.012], [-8.024, 4.398, -4.012], [-4.012, 4.398, -4.012], [-12.035, 4.398, -4.012], [-8.024, 0.0, -2.006], [-10.03, 1.294, -2.006], [-4.012, 0.0, -2.006], [-6.018, 1.294, -2.006], [-12.035, 0.0, -2.006], [-2.006, 1.294, -2.006], [-10.03, 2.846, 0.0], [-6.018, 2.846, 0.0], [-2.006, 2.846, 0.0], [-8.024, 4.398, 0.0], [-4.012, 4.398, 0.0], [-12.035, 4.398, 0.0], [-8.024, 0.0, 2.006], [-10.03, 1.294, 2.006], [-4.012, 0.0, 2.006], [-6.018, 1.294, 2.006], [-12.035, 0.0, 2.006], [-2.006, 1.294, 2.006], [-10.03, 2.846, 4.012], [-6.018, 2.846, 4.012], [-2.006, 2.846, 4.012], [-8.024, 4.398, 4.012], [-4.012, 4.398, 4.012], [-12.035, 4.398, 4.012], [-8.024, 0.0, 6.018], [-10.03, 1.294, 6.018], [-4.012, 0.0, 6.018], [-6.018, 1.294, 6.018], [-12.035, 0.0, 6.018], [-2.006, 1.294, 6.018], [-12.037, 4.353, 7.959], [-7.996, 4.394, 8.015], [-4.035, 4.397, 8.022], [-10.006, 2.851, 8.032], [-2.031, 2.846, 8.037], [-6.014, 2.806, 8.09], [-12.035, 5.677, 9.907], [-8.015, 5.703, 10.006], [-4.014, 5.695, 10.022], [-10.038, 1.264, 10.004], [-1.997, 1.264, 10.015], [-6.013, 1.319, 10.188], [-12.038, 4.37, 11.844], [-8.132, 4.278, 11.9], [-3.898, 4.272, 11.927], [-10.135, 2.653, 12.132], [-1.896, 2.643, 12.153], [-6.025, 2.781, 12.372], [-8.779, 5.35, 13.893], [-3.23, 5.341, 13.926], [-5.999, 5.454, 14.184], [-12.03, 5.484, 13.919], [-1.762, 1.49, 14.581], [-10.256, 1.486, 14.551], [-7.355, 1.551, 14.858], [-4.649, 1.547, 14.885], [-12.028, 3.325, 15.311], [-9.016, 3.437, 15.451], [-6.0, 3.535, 15.62], [-2.995, 3.438, 15.498], [-1.495, 0.597, 16.926], [-10.53, 0.57, 16.877], [-7.54, 0.626, 17.19], [-4.449, 0.64, 17.221], [-9.052, 4.394, 17.781], [-12.048, 4.358, 17.703], [-2.965, 4.393, 17.831], [-5.985, 4.445, 17.935], [-7.51, 2.583, 18.704], [-10.535, 2.465, 18.48], [-1.512, 2.458, 18.578], [-4.49, 2.573, 18.758], [-9.019, 5.411, 20.083], [-12.063, 5.38, 20.005], [-2.997, 5.325, 20.186], [-6.0, 5.35, 20.272], [-7.487, 1.557, 20.998], [-10.581, 1.55, 20.815], [-1.531, 1.55, 20.954], [-4.469, 1.539, 21.053]]}}, {"contact_face": "(001)", "contact_strains_percent": [-1.2, -3.3], "area_angstrom2": 68.5, "formula": "Al18Ge38In21P40Pt21", "electron_barrier_eV": 1.33, "hole_barrier_eV": 0.9, "interface_energy_J_per_m2": 0.51, "k_mesh": [6, 2, 1], "largest_force_eV_per_angstrom": 0.115, "relaxation_settled": true, "thickest_mixed_layer_angstrom": 2.2, "contact_atoms": 59, "contact_atoms_over_3.6_angstrom_from_the_semiconductors": 35, "structure_from_the_learned_potential": {"lattice_angstrom": [[0.0, 5.692, 0.0], [-12.035, 0.0, 0.0], [6.013, -2.634, 41.809]], "species": ["Ge", "Ge", "Pt", "Pt", "Ge", "Ge", "Pt", "Ge", "Ge", "Ge", "Ge", "Pt", "Ge", "P", "Ge", "Pt", "Pt", "Ge", "In", "P", "In", "P", "In", "P", "P", "Al", "P", "P", "Al", "Al", "In", "In", "In", "P", "P", "P", "Al", "P", "Al", "P", "Al", "P", "In", "In", "In", "P", "P", "P", "Al", "P", "Al", "P", "Al", "P", "In", "In", "In", "P", "P", "P", "Al", "P", "Al", "P", "Al", "P", "In", "In", "In", "P", "P", "P", "Al", "P", "Al", "P", "Al", "P", "P", "P", "P", "In", "In", "In", "Al", "Al", "Al", "P", "P", "P", "P", "In", "Pt", "In", "P", "P", "Ge", "Ge", "Pt", "Pt", "Ge", "In", "Ge", "Ge", "Ge", "Ge", "Pt", "Pt", "Pt", "Pt", "Ge", "Ge", "Ge", "Ge", "Pt", "Pt", "Ge", "Ge", "Ge", "Ge", "Ge", "Ge", "Ge", "Ge", "Pt", "Pt", "Pt", "Pt", "Ge", "Ge", "Ge", "Ge", "Ge", "Ge", "Ge", "Ge", "Pt", "Pt"], "cartesian_positions_angstrom": [[-11.688, 1.464, -17.131], [-10.17, 5.192, -17.114], [-1.911, 0.511, -16.982], [-7.929, 0.475, -16.939], [-4.172, 5.166, -16.97], [-5.655, 1.495, -16.894], [-10.946, 3.334, -15.62], [-1.189, 4.335, -15.537], [-7.161, 4.318, -15.423], [-8.653, 2.308, -15.416], [-2.661, 2.327, -15.37], [-4.885, 3.386, -15.35], [-5.763, 1.306, -14.071], [-11.515, 1.658, -14.059], [-10.512, 5.194, -13.995], [-1.624, 0.616, -13.919], [-8.118, 0.362, -13.868], [-3.95, 5.298, -13.856], [-9.572, 2.276, -12.338], [-0.287, 4.831, -12.363], [-1.824, 2.7, -12.172], [-8.084, 4.446, -12.103], [-6.022, 2.926, -11.983], [-3.9, 4.244, -11.788], [-6.046, 1.237, -10.047], [-0.024, 5.73, -10.126], [-10.02, 1.265, -10.04], [-1.981, 1.355, -10.0], [-8.055, 5.614, -10.009], [-3.974, 5.731, -9.964], [-6.009, 2.814, -8.047], [-10.045, 2.844, -8.048], [-1.988, 2.891, -8.006], [-12.018, 4.434, -8.076], [-8.017, 4.36, -7.997], [-4.019, 4.402, -7.991], [-8.024, 0.0, -6.018], [-10.03, 1.294, -6.018], [-4.012, 0.0, -6.018], [-6.018, 1.294, -6.018], [-12.035, 0.0, -6.018], [-2.006, 1.294, -6.018], [-10.03, 2.846, -4.012], [-6.018, 2.846, -4.012], [-2.006, 2.846, -4.012], [-8.024, 4.398, -4.012], [-4.012, 4.398, -4.012], [-12.035, 4.398, -4.012], [-8.024, 0.0, -2.006], [-10.03, 1.294, -2.006], [-4.012, 0.0, -2.006], [-6.018, 1.294, -2.006], [-12.035, 0.0, -2.006], [-2.006, 1.294, -2.006], [-10.03, 2.846, 0.0], [-6.018, 2.846, 0.0], [-2.006, 2.846, 0.0], [-8.024, 4.398, 0.0], [-4.012, 4.398, 0.0], [-12.035, 4.398, 0.0], [-8.024, 0.0, 2.006], [-10.03, 1.294, 2.006], [-4.012, 0.0, 2.006], [-6.018, 1.294, 2.006], [-12.035, 0.0, 2.006], [-2.006, 1.294, 2.006], [-10.03, 2.846, 4.012], [-6.018, 2.846, 4.012], [-2.006, 2.846, 4.012], [-8.024, 4.398, 4.012], [-4.012, 4.398, 4.012], [-12.035, 4.398, 4.012], [-8.024, 0.0, 6.018], [-10.03, 1.294, 6.018], [-4.012, 0.0, 6.018], [-6.018, 1.294, 6.018], [-12.035, 0.0, 6.018], [-2.006, 1.294, 6.018], [-8.031, 4.393, 7.992], [-4.028, 4.379, 8.018], [-12.034, 4.392, 8.011], [-6.041, 2.835, 8.036], [-2.005, 2.862, 8.055], [-10.032, 2.832, 8.051], [-3.993, 5.762, 9.97], [-8.042, 5.63, 10.025], [-0.015, 5.657, 10.036], [-10.043, 1.227, 10.013], [-6.042, 1.283, 10.037], [-1.964, 1.322, 10.058], [-8.059, 4.098, 11.865], [-5.671, 2.835, 12.074], [-2.978, 1.589, 12.127], [-10.298, 2.578, 12.154], [-11.936, 4.622, 12.205], [-3.986, 4.953, 12.282], [-2.052, 3.69, 12.944], [-8.601, 5.286, 13.8], [-10.959, 0.445, 13.821], [-4.775, 0.788, 13.983], [-7.1, 1.558, 14.218], [-1.57, 0.936, 14.308], [-10.169, 2.374, 15.264], [-5.714, 4.634, 15.434], [-4.202, 2.654, 15.504], [-11.603, 4.398, 15.495], [-1.903, 3.605, 15.48], [-7.948, 3.525, 15.488], [-10.922, 0.666, 16.938], [-4.919, 0.724, 16.99], [-8.68, 5.363, 17.017], [-2.666, 5.429, 17.015], [-1.119, 1.734, 17.072], [-7.2, 1.664, 17.068], [-1.91, 3.574, 18.526], [-7.936, 3.528, 18.538], [-11.659, 4.541, 18.56], [-5.673, 4.568, 18.555], [-4.182, 2.559, 18.572], [-10.201, 2.498, 18.524], [-2.65, 5.395, 20.122], [-8.678, 5.367, 20.118], [-1.16, 1.72, 20.131], [-7.196, 1.7, 20.14], [-10.936, 0.694, 20.114], [-4.921, 0.706, 20.132], [-1.896, 3.556, 21.666], [-7.948, 3.543, 21.679], [-11.663, 4.565, 21.704], [-5.678, 4.543, 21.648], [-4.164, 2.555, 21.657], [-10.216, 2.504, 21.71], [-2.63, 5.373, 23.249], [-8.689, 5.38, 23.259], [-1.167, 1.723, 23.267], [-7.203, 1.709, 23.225], [-10.951, 0.686, 23.318], [-4.916, 0.701, 23.212]]}, "structure_relaxed_in_r2scan": {"lattice_angstrom": [[0.0, 5.692, 0.0], [-12.035, 0.0, 0.0], [6.019, -2.623, 41.694]], "species": ["Ge", "Ge", "Pt", "Pt", "Ge", "Ge", "Pt", "Ge", "Ge", "Ge", "Ge", "Pt", "Ge", "P", "Ge", "Pt", "Pt", "Ge", "In", "P", "In", "P", "In", "P", "P", "Al", "P", "P", "Al", "Al", "In", "In", "In", "P", "P", "P", "Al", "P", "Al", "P", "Al", "P", "In", "In", "In", "P", "P", "P", "Al", "P", "Al", "P", "Al", "P", "In", "In", "In", "P", "P", "P", "Al", "P", "Al", "P", "Al", "P", "In", "In", "In", "P", "P", "P", "Al", "P", "Al", "P", "Al", "P", "P", "P", "P", "In", "In", "In", "Al", "Al", "Al", "P", "P", "P", "P", "In", "Pt", "In", "P", "P", "Ge", "Ge", "Pt", "Pt", "Ge", "In", "Ge", "Ge", "Ge", "Ge", "Pt", "Pt", "Pt", "Pt", "Ge", "Ge", "Ge", "Ge", "Pt", "Pt", "Ge", "Ge", "Ge", "Ge", "Ge", "Ge", "Ge", "Ge", "Pt", "Pt", "Pt", "Pt", "Ge", "Ge", "Ge", "Ge", "Ge", "Ge", "Ge", "Ge", "Pt", "Pt"], "cartesian_positions_angstrom": [[-11.68, 1.419, -17.05], [-10.16, 5.2, -17.02], [-1.925, 0.486, -16.976], [-7.903, 0.46, -16.886], [-4.192, 5.16, -16.958], [-5.628, 1.48, -16.904], [-10.945, 3.308, -15.623], [-1.191, 4.32, -15.525], [-7.152, 4.295, -15.372], [-8.647, 2.326, -15.369], [-2.641, 2.34, -15.336], [-4.868, 3.37, -15.37], [-5.728, 1.321, -14.074], [-11.512, 1.679, -14.002], [-10.543, 5.196, -13.983], [-1.621, 0.593, -13.929], [-8.084, 0.363, -13.865], [-3.954, 5.278, -13.872], [-9.536, 2.255, -12.344], [-0.332, 4.836, -12.347], [-1.843, 2.694, -12.167], [-8.115, 4.451, -12.095], [-6.07, 2.905, -11.941], [-3.931, 4.214, -11.792], [-6.052, 1.221, -10.029], [-0.031, 5.731, -10.108], [-10.027, 1.273, -10.045], [-1.994, 1.351, -10.0], [-8.07, 5.624, -9.995], [-3.973, 5.717, -9.971], [-6.011, 2.816, -8.041], [-10.047, 2.842, -8.044], [-1.989, 2.884, -8.002], [-12.023, 4.428, -8.072], [-8.022, 4.353, -7.999], [-4.018, 4.394, -7.994], [-8.024, 0.0, -6.018], [-10.03, 1.294, -6.018], [-4.012, 0.0, -6.018], [-6.018, 1.294, -6.018], [-12.035, 0.0, -6.018], [-2.006, 1.294, -6.018], [-10.03, 2.846, -4.012], [-6.018, 2.846, -4.012], [-2.006, 2.846, -4.012], [-8.024, 4.398, -4.012], [-4.012, 4.398, -4.012], [-12.035, 4.398, -4.012], [-8.024, 0.0, -2.006], [-10.03, 1.294, -2.006], [-4.012, 0.0, -2.006], [-6.018, 1.294, -2.006], [-12.035, 0.0, -2.006], [-2.006, 1.294, -2.006], [-10.03, 2.846, 0.0], [-6.018, 2.846, 0.0], [-2.006, 2.846, 0.0], [-8.024, 4.398, 0.0], [-4.012, 4.398, 0.0], [-12.035, 4.398, 0.0], [-8.024, 0.0, 2.006], [-10.03, 1.294, 2.006], [-4.012, 0.0, 2.006], [-6.018, 1.294, 2.006], [-12.035, 0.0, 2.006], [-2.006, 1.294, 2.006], [-10.03, 2.846, 4.012], [-6.018, 2.846, 4.012], [-2.006, 2.846, 4.012], [-8.024, 4.398, 4.012], [-4.012, 4.398, 4.012], [-12.035, 4.398, 4.012], [-8.024, 0.0, 6.018], [-10.03, 1.294, 6.018], [-4.012, 0.0, 6.018], [-6.018, 1.294, 6.018], [-12.035, 0.0, 6.018], [-2.006, 1.294, 6.018], [-8.022, 4.394, 8.009], [-4.024, 4.37, 8.023], [-12.012, 4.389, 8.017], [-6.041, 2.825, 8.037], [-1.988, 2.874, 8.033], [-10.014, 2.825, 8.046], [-3.969, 5.784, 9.939], [-8.034, 5.613, 10.057], [0.014, 5.665, 10.027], [-10.02, 1.241, 10.032], [-6.027, 1.282, 10.05], [-1.937, 1.32, 10.026], [-8.034, 4.056, 11.9], [-5.634, 2.829, 12.096], [-2.909, 1.586, 12.109], [-10.301, 2.582, 12.18], [-11.922, 4.636, 12.207], [-3.961, 4.981, 12.275], [-2.034, 3.701, 12.92], [-8.609, 5.239, 13.832], [-10.948, 0.46, 13.854], [-4.797, 0.786, 13.924], [-7.106, 1.539, 14.288], [-1.549, 0.912, 14.313], [-10.182, 2.402, 15.268], [-5.716, 4.597, 15.387], [-4.185, 2.662, 15.428], [-11.604, 4.389, 15.494], [-1.906, 3.602, 15.426], [-7.959, 3.52, 15.576], [-10.942, 0.656, 16.95], [-4.946, 0.74, 16.858], [-8.681, 5.379, 17.035], [-2.705, 5.445, 16.957], [-1.169, 1.707, 17.082], [-7.217, 1.658, 17.101], [-1.976, 3.59, 18.464], [-7.929, 3.55, 18.567], [-11.705, 4.519, 18.509], [-5.629, 4.631, 18.544], [-4.265, 2.513, 18.544], [-10.224, 2.542, 18.516], [-2.655, 5.39, 20.098], [-8.687, 5.408, 20.092], [-1.208, 1.717, 20.087], [-7.201, 1.671, 20.141], [-10.965, 0.697, 20.042], [-4.917, 0.711, 20.228], [-1.893, 3.551, 21.643], [-7.944, 3.544, 21.603], [-11.663, 4.549, 21.613], [-5.662, 4.52, 21.636], [-4.163, 2.589, 21.648], [-10.223, 2.54, 21.621], [-2.603, 5.394, 23.226], [-8.674, 5.398, 23.177], [-1.17, 1.718, 23.212], [-7.214, 1.698, 23.171], [-10.942, 0.7, 23.19], [-4.907, 0.702, 23.202]]}}], "notes_on_the_results": {"notes": ["in 1 of its 2 cells the two crystals have mixed, so the interface isn't abrupt: the barrier there is that of the mixed layer found, and not of the contact's own crystal and face, and the interface energy includes the heat of that reaction, as far as this thin cell and short search let it go", "the search could add or remove atoms at the chemical potentials given, as if from a reservoir, and the interface energy includes what that gained; had the two crystals been their only source, with pure elements left over or the alloy's proportions shifted, the same cells would give 0.68 J/m², or less if those elements reacted in turn"]}, "run_times": ["structure search with the learned potential PET-MAD, 5 runs (94 to 138 atoms): 506 to 811 s each on 16 vCPUs (AMD EPYC).", "r²SCAN relaxation in our DFT code, 2 runs (127 to 138 atoms): 173 to 230 s each on 16 vCPUs (AMD EPYC).", "r²SCAN single point in our DFT code (127 atoms): 498 s on 16 vCPUs (AMD EPYC).", "r²SCAN single point in our DFT code (138 atoms): 183 s on 16 vCPUs (AMD EPYC)."]}